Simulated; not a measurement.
{"formula": "SbPO4", "space_group": "Pnma", "property": "Mössbauer parameters", "of": {"nucleus": "121Sb"}, "method": {"name": "r²SCAN+rVV10", "program": "dft", "known_error": "In our tests its isomer shifts missed 16 measured ones by 0.5 mm/s on average, and its quadrupole couplings missed 83 measured ones of various elements, three of them Sb's, by 10% in the median."}, "notes": ["The parameters are for atoms at rest. Velocities are for the γ ray of 37.13 keV. The coupling is eQVzz, for the ground level's tabulated quadrupole moment Q of −543 mb (Stone, IAEA, INDC(NDS)-0833, 2021).", "The isomer shift is against InSb, from the density at the nucleus by a straight line that is fitted to the measured shifts of 16 sites. In our tests that line put InSb itself at +0.47 mm/s, and not at zero. How well it ranks similar crystals hasn't been tested.", "Spin–orbit coupling is left out, which can move the gradients at and beside Sb. In our tests it moved some heavy elements' by next to nothing, and Bi's in Bi₂Se₃ by over half.", "The remaining notes are on the crystal's structure and ground state.", "The gap in r²SCAN+rVV10 is typically 20 to 30% too narrow, by our tests."], "caution": "The crystal's structure or ground state is in some doubt; see the notes after the results.", "structure": {"cell": {"a": 9.397, "b": 6.722, "c": 5.084}, "sites": [["Sb", "4c", 0.157, 0.25, 0.3353], ["P", "4c", 0.3884, 0.25, 0.8015], ["O", "4c", 0.0529, 0.25, 0.6938], ["O", "4c", 0.3493, 0.25, 0.5046], ["O", "8d", 0.1711, 0.5673, 0.4435]], "relaxed_in": "r²SCAN+rVV10", "starting_structure": "a calculated one from the Materials Project"}, "values": {"sites": {"Sb": {"isomer_shift_mm_per_s": -6.42, "quadrupole_coupling_mm_per_s": 13.49, "Vzz_1e21_V_per_m2": -30.8, "asymmetry": 0.06, "Vzz_axis": "at 40° to its shortest bond (to O)"}}}, "ground_state": {"method": "r²SCAN+rVV10", "program": "dft", "energy_above_hull_meV_per_atom": 6, "magnetic_order": "none"}, "notes_on_the_results": {"notes": ["By Löwdin's projections, Sb's valence shell holds 1.78 s and 1.67 p electrons, of which the p orbital along the axis of Vzz holds 0.72 electrons, and the two across it 0.48 each on average. These counts move charge from anions to cations, so they compare only between sites with like neighbours, and to about 0.03 electron. In our tests such counts followed large changes of a gradient, but not always those of about 10%. In a few test crystals an s electron was worth about −19 mm/s of shift, and a p electron +1.", "The remaining notes are on the crystal's structure and ground state.", "The crystal's relaxation moved far from the starting structure.", "The crystal's strongest bonds, judged by their lengths, formed layers before its relaxation, and now form a three-dimensional network.", "The crystal lies 6 meV per atom above another structure of this formula, one from the Materials Project in space group P2_1/m, whose strongest bonds, judged by their lengths, form layers."]}, "run_times": {"this_property": ["r²SCAN+rVV10 single point with electric field gradients (24 atoms, 120 k-points): 13 s on 16 vCPUs (Intel Xeon).", "r²SCAN+rVV10 single point (24 atoms, 120 k-points): 22 s on 16 vCPUs (Intel Xeon).", "Together these used 9.3 vCPU-minutes."]}}